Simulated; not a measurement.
{"formula": "TiPd2Au2", "space_group": "C2/m", "property": "Mössbauer parameters", "of": {"nucleus": "197Au"}, "method": {"name": "r²SCAN", "program": "dft", "known_error": "Those of linear gold(I) were 11 to 38% too small, and those of square-planar gold(III) up to 1.9 mm/s off, most of all where the measured one is near zero."}, "notes": ["Spin–orbit coupling is left out, which can move the gradients at and beside Au. In our tests it moved some heavy elements' by next to nothing, and Bi's in Bi₂Se₃ by over half.", "The line was fitted to shifts from −1.47 to +2.45 mm/s, so one outside that range may be further off."], "structure": {"cell": {"a": 8.945, "b": 3.88, "c": 6.342, "beta": 133.84}, "sites": [["Ti", "2a", 0, 0, 0], ["Pd", "4i", 0.4002, 0, 0.1893], ["Au", "4i", 0.2019, 0, 0.6051]], "relaxed_in": "r²SCAN", "starting_structure": "a guess, made by putting other elements into another crystal's structure, and relaxing or resizing it with learned potentials"}, "values": {"sites": {"Au": {"isomer_shift_mm_per_s": null, "quadrupole_splitting_mm_per_s": -0.73, "Vzz_1e21_V_per_m2": -6.77, "asymmetry": 0.26, "Vzz_axis": "at 47° to its shortest bond (to Pd)"}}}, "ground_state": {"method": "r²SCAN", "program": "dft", "energy_above_hull_meV_per_atom": 0, "magnetic_order": "none"}, "notes_on_the_results": {"notes": ["The parameters are for atoms at rest. Velocities are for the γ ray of 77.3 keV. The splitting has the sign of eQVzz, for the ground level's tabulated quadrupole moment Q of +547 mb (Stone, IAEA, INDC(NDS)-0833, 2021).", "At Au the isomer shift comes out as +2.50 mm/s.", "By Löwdin's projections in the DFT code, Au's d orbitals hold 9.65 electrons, and dxy + dx²−y² − (dxz + dyz)/2 − dz² is −0.02, with z along the axis of Vzz. These counts move charge from anions to cations, so they compare only between sites with like neighbours, and to about 0.03 electron. A positive imbalance makes Vzz more positive, but uneven p orbitals, which aren't counted, often outweigh it.", "The isomer shift is against a source in Pt, from the density at the nucleus by a straight line that is fitted to the measured shifts of 12 sites. It misses those by nearly a fifth of their range, so the shift isn't given as a value."]}, "run_times": {"this_property": ["r²SCAN single point with electric field gradients (5 atoms, 4,860 k-points): 83 s on 4 vCPUs (Intel Xeon).", "r²SCAN single point with electric field gradients on a coarser k-mesh as a check (5 atoms, 2,400 k-points): 41 s on 4 vCPUs (Intel Xeon).", "r²SCAN single point (5 atoms, 1,215 k-points): 39 s on 4 vCPUs (AMD EPYC).", "Together these used 11 vCPU-minutes."]}}